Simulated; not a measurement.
{"layers_of": "TiCp", "formula": "TiC5H5", "series": "Only the coverage changes.", "abbreviations": {"Cp": "cyclopentadienyl, C5H5"}, "face": "Al₃Ti(110)", "about": "Part of a network of reactions for the thermal atomic layer deposition of Al3Ti on itself. The slab was cut from the crystal at rev-vdW-DF2's lattice (a = 3.833, c = 8.610 Å), and is 8.1 Å thick, with its lowest 57% of atoms held and Al outermost. In rev-vdW-DF2 it had the lowest surface energy of 23 endings of 9 low-index faces that aren't polar, each in its smallest cell, at chemical potentials midway between those of the film's equilibria with its two neighbouring solids. In rev-vdW-DF2's tests of this slab with Cl, CO and an adatom, a finer k-mesh than the energies' moved an energy of adsorption by up to 0.03 eV (1.9%), a wider cell (where the site was the same) by 0.007 eV (0.5%), and more held layers by 0.07 eV (4.5%), where the percentages are of those energies' mean size.", "method": "Plane-wave PAW DFT in our DFT code. rev-vdW-DF2 made the structures and vibrations, from starts that learned potentials proposed, and r²SCAN+rVV10, optB88-vdW and RPBE are single points on those structures. optB88-vdW is close kin to rev-vdW-DF2, so their agreement shows little. RPBE has no dispersion, so it binds large fragments too weakly, to the slab and to each other. A star marks what is adsorbed. Energies are electronic, with no zero-point energy unless they say so. PET-MAD ran with D3 dispersion. The slab is Al88Ti24, with its lowest 64 atoms held, in a cell of 1.87 nm² by 27.5 Å, with a dipole correction. Its k-mesh is 2×2 shifted for structures and 2×2 shifted for energies, which are extrapolated from a Gaussian smearing of 0.2 eV. Each energy had a search for lower electronic states. rev-vdW-DF2's also tested for a magnet, and the other methods have spin only where it found one. Each layer is the lowest that was found with every copy whole and touching the slab, and with no atom of the slab over about 1.8 Å from its site. It has to repeat with the cell, so an order that doesn't fit is missed. Copies may not come within bonding distance, of about 1.25 single bonds, except by metal, Si or B atoms, or as bare P. Nothing here tests a layer against breaking up, or against a compound of the film. The cell holds only a few copies, and some counts can't pack evenly in it. So where the binding jumps, and by how much, depends on the cell as well as on the ligand. ", "known_errors": ["Against 9 binding energies of H, O and small molecules on Ru, Rh and Ir, derived from measurements, the mean absolute error was 0.33 eV (29% of the mean size) in rev-vdW-DF2, 0.49 (43%) in r²SCAN+rVV10, 0.33 (29%) in optB88-vdW and 0.29 (25%) in RPBE. In rev-vdW-DF2, all of them were too strong. RPBE's error is mostly that of NH₃ and two alkanes, which it binds too weakly or not at all. In rev-vdW-DF2, 7 differences between them of over 0.2 eV (0.61 on average) were 25% off, and 100% had the right sign. So rev-vdW-DF2 missed our pass mark (0.2 eV and 25%, with differences under 50% off and 85% right in sign). Trends between faces are barely tested. No measured case had a halogen, a precursor or a large ligand, or was on Mo or a compound.", "Against the 7 densest layers seen in vacuum on Ru and Rh, the mean absolute error was 0.10 of a layer (17% of the mean size) in rev-vdW-DF2, 0.14 (23%) in r²SCAN+rVV10, 0.10 (17%) in optB88-vdW and 0.08 (14%) in RPBE. Ours end where one more molecule binds by under 30 kT, partly at assumed temperatures, and Cl's and Br's were 56% and 31% too dense in rev-vdW-DF2, though slow sticking may limit the measured ones. Against 2 measured falls of binding with coverage on Ru, the mean absolute error was 0.18 eV (41% of the mean size) in rev-vdW-DF2, 0.15 (34%) in r²SCAN+rVV10, 0.18 (40%) in optB88-vdW and 0.07 (16%) in RPBE. So rev-vdW-DF2 met our pass mark (20% in the layers, and 0.2 eV and 50% in the falls). No measured case was of a large ligand, or on Mo or a compound.", "For 42 random fragments and faces, a search twice as long from another seed differed by 0.010 eV a copy on average over 216 counts (4% of their mean change with coverage), and 0.24 at worst, where no atom of the slab had moved by over 0.8 Å. Where one had, it was 0.037 eV a copy on average over 69 counts (11% of their mean change with coverage), and 0.23 at worst.", "In 54 random cases with no spin in the narrower cells, VASP's r²SCAN+rVV10 gave the changes in a copy's mean energy with coverage within 0.011 eV of this program's on average (2.4% of their mean size), and 0.05 eV at worst."], "search": "At each count the learned potential PET-MAD began 48 to 96 relaxations, of ordered and random arrangements and of changes to the lowest. Another learned potential also ranked the lowest, with short anneals. DFT relaxed up to 5 of each count, and a lower one may exist.", "reaction": "Ti(solid) + 5 CH4(g) → Ti(Cp)* + 7.5 H2(g)", "how_to_read": "A further copy's energy is the mean for those added since the row before. Structures have z from the clean slab's highest atom, and leave out H. Distances between copies leave out H.", "clean_face_in_rev-vdW-DF2": {"sides_Å": [[13.84, 0.0], [-3.14, 13.48]], "repeats_of_its_smallest_cell": 8, "work_function_eV": 4.31, "highest_atoms_Å": "Ti 8.03 10.11 -1.28; Ti -1.57 6.74 -1.28; Ti 3.23 8.43 -1.28; Ti 7.48 5.06 -1.28; Ti 11.72 1.69 -1.28; Ti 2.68 3.37 -1.28; Ti 6.92 0.00 -1.28; Ti -1.01 11.80 -1.28; Al 5.91 11.80 -1.10; Al 10.15 8.43 -1.10; Al 1.11 10.11 -1.10; Al 5.35 6.74 -1.10; Al 9.60 3.37 -1.10; Al 0.55 5.06 -1.10; Al 4.80 1.69 -1.10; Al 0.00 0.00 -1.10; Al 5.63 9.27 0.00; Al 9.88 5.90 0.00; Al 0.83 7.59 0.00; Al 5.08 4.21 0.00; Al 9.32 0.84 0.00; Al 0.28 2.53 0.00; Al 1.39 12.64 0.00; Al 10.43 10.96 0.00; Al 3.51 10.96 0.00; Al 7.75 7.59 0.00; Al -1.29 9.27 0.00; Al 2.95 5.90 0.00; Al 7.20 2.53 0.00; Al 12.00 4.21 0.00; Al 2.40 0.84 0.00; Al 8.31 12.64 0.00"}, "layers": [{"copies": 1, "per_nm²": 0.5, "each_further_copy_eV": {"rev-vdW-DF2": 3.93, "r²SCAN+rVV10": 4.29, "optB88-vdW": 3.9, "RPBE": 4.95, "range": "1.05 eV, 25% of their mean size (0.39 eV without RPBE)", "signs": "agree"}, "in_rev-vdW-DF2": {"copies_by_their_bonds": {"Ti to 5 Al": 1}, "bonds_to_the_slab_Å": {"Ti–Al": "2.64 to 2.81"}, "mean_bader_charge_e": 0.57, "work_function_eV": 4.14, "moment_of_the_cell_μB": 0.58, "largest_move_of_a_slab_atom_Å": 0.26, "structure_Å": "Ti 1.10 10.11 1.28; C 1.16 8.94 3.29; C -0.06 9.67 3.27; C 0.26 11.06 3.29; C 1.67 11.18 3.33; C 2.23 9.88 3.33"}}, {"copies": 2, "per_nm²": 1.1, "each_further_copy_eV": {"rev-vdW-DF2": 3.88, "r²SCAN+rVV10": 4.43, "optB88-vdW": 3.85, "RPBE": 5.28, "range": "1.43 eV, 33% of their mean size (0.58 eV without RPBE)", "signs": "agree"}, "mean_of_all_copies_eV": {"rev-vdW-DF2": 3.91, "r²SCAN+rVV10": 4.36, "optB88-vdW": 3.87, "RPBE": 5.12}, "in_rev-vdW-DF2": {"copies_by_their_bonds": {"Ti to 5 Al": 1, "Ti to 4 Al and 1 Ti": 1}, "bonds_to_the_slab_Å": {"Ti–Al": "2.72 to 2.90", "Ti–Ti": "2.74"}, "to_the_nearest_other_copy_Å": "2.95", "contacts_of_bonding_length_between_copies": {"Ti–Ti": 1}, "mean_bader_charge_e": 0.42, "work_function_eV": 4.03, "moment_of_the_cell_μB": 1.77, "largest_move_of_a_slab_atom_Å": 0.22, "structure_Å": "Ti -0.02 0.06 1.40; C -1.60 0.01 3.19; C -1.63 1.33 2.67; C -0.35 1.91 2.87; C 0.47 0.96 3.52; C -0.30 -0.22 3.72; Ti -0.88 11.67 1.41; C 0.80 11.69 3.12; C 0.80 10.38 2.57; C -0.46 9.79 2.84; C -1.24 10.73 3.56; C -0.46 11.90 3.73"}}, {"copies": 3, "per_nm²": 1.6, "each_further_copy_eV": {"rev-vdW-DF2": 3.9, "r²SCAN+rVV10": 4.3, "optB88-vdW": 3.86, "RPBE": 4.95, "range": "1.09 eV, 26% of their mean size (0.44 eV without RPBE)", "signs": "agree"}, "mean_of_all_copies_eV": {"rev-vdW-DF2": 3.9, "r²SCAN+rVV10": 4.34, "optB88-vdW": 3.87, "RPBE": 5.06}, "in_rev-vdW-DF2": {"copies_by_their_bonds": {"Ti to 5 Al": 2, "Ti to 4 Al and 1 Ti": 1}, "bonds_to_the_slab_Å": {"Ti–Al": "2.64 to 2.91", "Ti–Ti": "2.74"}, "to_the_nearest_other_copy_Å": "2.95 to 4.90", "contacts_of_bonding_length_between_copies": {"Ti–Ti": 1}, "mean_bader_charge_e": 0.45, "work_function_eV": 3.96, "moment_of_the_cell_μB": 1.15, "largest_move_of_a_slab_atom_Å": 0.26, "structure_Å": "Ti -0.02 0.05 1.40; C -1.60 0.01 3.18; C -1.63 1.33 2.68; C -0.34 1.90 2.89; C 0.47 0.93 3.53; C -0.31 -0.24 3.72; Ti 5.36 6.74 1.28; C 4.86 5.64 3.32; C 4.17 6.88 3.30; C 5.15 7.93 3.28; C 6.44 7.32 3.30; C 6.26 5.91 3.32; Ti -0.88 11.66 1.41; C 0.80 11.66 3.13; C 0.80 10.36 2.57; C -0.46 9.76 2.83; C -1.25 10.70 3.56; C -0.47 11.88 3.74"}}, {"copies": 4, "per_nm²": 2.1, "each_further_copy_eV": {"rev-vdW-DF2": 3.93, "r²SCAN+rVV10": 4.48, "optB88-vdW": 3.88, "RPBE": 5.46, "range": "1.58 eV, 36% of their mean size (0.60 eV without RPBE)", "signs": "agree"}, "mean_of_all_copies_eV": {"rev-vdW-DF2": 3.91, "r²SCAN+rVV10": 4.37, "optB88-vdW": 3.87, "RPBE": 5.16}, "in_rev-vdW-DF2": {"copies_by_their_bonds": {"Ti to 5 Al": 2, "Ti to 4 Al and 1 Ti": 2}, "bonds_to_the_slab_Å": {"Ti–Al": "2.72 to 2.90", "Ti–Ti": "2.74"}, "to_the_nearest_other_copy_Å": "2.92", "contacts_of_bonding_length_between_copies": {"Ti–Ti": 2}, "mean_bader_charge_e": 0.4, "work_function_eV": 3.89, "moment_of_the_cell_μB": 3.45, "largest_move_of_a_slab_atom_Å": 0.22, "structure_Å": "Ti -0.03 0.01 1.40; C -0.81 -0.62 3.55; C -1.90 0.02 2.90; C -1.53 1.38 2.69; C -0.23 1.58 3.20; C 0.22 0.34 3.73; Ti 5.32 6.75 1.40; C 3.46 6.76 2.90; C 3.82 8.12 2.70; C 5.12 8.32 3.20; C 5.58 7.08 3.73; C 4.55 6.12 3.55; Ti -0.87 11.69 1.41; C 1.06 11.59 2.84; C 0.67 10.25 2.56; C -0.61 10.02 3.12; C -1.03 11.23 3.75; C 0.00 12.20 3.58; Ti 7.62 4.95 1.41; C 8.49 5.46 3.58; C 9.55 4.85 2.84; C 9.17 3.51 2.55; C 7.89 3.28 3.11; C 7.47 4.48 3.74"}}, {"copies": 5, "per_nm²": 2.7, "each_further_copy_eV": {"rev-vdW-DF2": 4.35, "r²SCAN+rVV10": 4.75, "optB88-vdW": 4.25, "RPBE": 5.92, "range": "1.67 eV, 35% of their mean size (0.50 eV without RPBE)", "signs": "agree"}, "mean_of_all_copies_eV": {"rev-vdW-DF2": 4.0, "r²SCAN+rVV10": 4.45, "optB88-vdW": 3.95, "RPBE": 5.31}, "in_rev-vdW-DF2": {"copies_by_their_bonds": {"Ti to 4 Al and 1 Ti": 3, "Ti to 5 Al": 2}, "bonds_to_the_slab_Å": {"Ti–Al": "2.73 to 2.98", "Ti–Ti": "2.62 to 2.77"}, "to_the_nearest_other_copy_Å": "2.90 to 3.42", "contacts_of_bonding_length_between_copies": {"Ti–Ti": 2}, "mean_bader_charge_e": 0.38, "work_function_eV": 3.85, "moment_of_the_cell_μB": 1.9, "largest_move_of_a_slab_atom_Å": 0.24, "structure_Å": "Ti -0.06 0.02 1.41; C -1.78 0.03 3.08; C -1.65 1.36 2.62; C -0.35 1.82 2.95; C 0.34 0.77 3.62; C -0.55 -0.34 3.69; Ti 5.33 6.79 1.41; C 3.51 6.66 2.96; C 3.65 8.03 2.62; C 4.92 8.47 3.07; C 5.57 7.37 3.69; C 4.70 6.25 3.62; Ti 3.90 13.39 1.23; C 2.83 13.35 3.31; C 3.71 14.46 3.30; C 5.05 13.97 3.23; C 4.98 12.55 3.20; C 3.62 12.16 3.24; Ti -1.03 11.57 1.46; C 0.27 11.08 3.42; C 0.22 9.89 2.67; C -1.14 9.45 2.63; C -1.92 10.39 3.35; C -1.05 11.39 3.84; Ti 7.70 5.13 1.47; C 9.75 5.71 2.62; C 9.62 4.29 2.68; C 8.47 3.99 3.43; C 7.87 5.21 3.84; C 8.66 6.28 3.34"}}, {"copies": 6, "per_nm²": 3.2, "each_further_copy_eV": {"rev-vdW-DF2": 4.33, "r²SCAN+rVV10": 4.89, "optB88-vdW": 4.3, "RPBE": 6.48, "range": "2.18 eV, 44% of their mean size (0.59 eV without RPBE)", "signs": "agree"}, "mean_of_all_copies_eV": {"rev-vdW-DF2": 4.05, "r²SCAN+rVV10": 4.52, "optB88-vdW": 4.01, "RPBE": 5.51}, "in_rev-vdW-DF2": {"copies_by_their_bonds": {"Ti to 5 Al": 3, "Ti to 4 Al and 1 Ti": 3}, "bonds_to_the_slab_Å": {"Ti–Al": "2.73 to 2.97", "Ti–Ti": "2.77 to 2.78"}, "to_the_nearest_other_copy_Å": "2.86 to 2.90", "contacts_of_bonding_length_between_copies": {"Ti–Ti": 3}, "mean_bader_charge_e": 0.36, "work_function_eV": 3.85, "moment_of_the_cell_μB": 4.27, "largest_move_of_a_slab_atom_Å": 0.23, "structure_Å": "Ti -0.09 -0.05 1.40; C -1.81 -0.25 3.03; C -1.78 1.11 2.63; C -0.53 1.66 3.03; C 0.21 0.64 3.68; C -0.59 -0.54 3.68; Ti 5.40 6.82 1.41; C 3.67 6.84 3.07; C 3.90 8.18 2.69; C 5.23 8.52 3.07; C 5.81 7.39 3.69; C 4.85 6.34 3.69; Ti 3.91 13.38 1.47; C 3.64 12.65 3.74; C 4.49 13.78 3.76; C 5.67 13.46 3.06; C 5.55 12.11 2.60; C 4.29 11.62 3.02; Ti -1.02 11.56 1.45; C 0.35 11.14 3.35; C 0.36 9.95 2.59; C -0.97 9.42 2.60; C -1.79 10.30 3.35; C -0.98 11.36 3.82; Ti 7.72 5.09 1.45; C 9.83 5.49 2.60; C 9.61 4.08 2.56; C 8.45 3.80 3.31; C 7.94 5.03 3.82; C 8.80 6.07 3.38; Ti 4.80 1.67 1.54; C 3.85 3.37 2.88; C 5.01 2.92 3.57; C 4.78 1.58 3.97; C 3.51 1.19 3.51; C 2.92 2.30 2.84"}}, {"copies": 7, "per_nm²": 3.7, "each_further_copy_eV": {"rev-vdW-DF2": 4.65, "r²SCAN+rVV10": 4.99, "optB88-vdW": 4.56, "RPBE": 6.58, "range": "2.02 eV, 39% of their mean size (0.43 eV without RPBE)", "signs": "agree"}, "mean_of_all_copies_eV": {"rev-vdW-DF2": 4.14, "r²SCAN+rVV10": 4.59, "optB88-vdW": 4.08, "RPBE": 5.66}, "in_rev-vdW-DF2": {"copies_by_their_bonds": {"Ti to 5 Al": 4, "Ti to 4 Al and 1 Ti": 3}, "bonds_to_the_slab_Å": {"Ti–Al": "2.71 to 3.01", "Ti–Ti": "2.75 to 2.82"}, "to_the_nearest_other_copy_Å": "2.83 to 3.22", "contacts_of_bonding_length_between_copies": {"Ti–Ti": 3}, "mean_bader_charge_e": 0.36, "work_function_eV": 3.87, "moment_of_the_cell_μB": 3.15, "largest_move_of_a_slab_atom_Å": 0.22, "structure_Å": "Ti 5.49 6.88 1.41; C 4.18 8.39 2.68; C 5.53 8.65 3.03; C 6.04 7.50 3.67; C 5.02 6.52 3.70; C 3.87 7.08 3.09; Ti 10.62 13.30 1.43; C 9.02 12.63 3.14; C 8.65 13.89 2.59; C 9.66 14.83 2.91; C 10.66 14.15 3.66; C 10.25 12.80 3.80; Ti -0.98 11.58 1.42; C 0.51 11.32 3.25; C 0.55 10.12 2.51; C -0.74 9.51 2.59; C -1.57 10.34 3.38; C -0.80 11.46 3.79; Ti 7.68 5.06 1.43; C 8.39 3.75 3.31; C 7.97 5.02 3.80; C 8.85 6.01 3.29; C 9.80 5.35 2.46; C 9.51 3.95 2.48; Ti 0.36 5.17 1.39; C -1.01 4.75 3.33; C -0.85 6.16 3.23; C 0.52 6.48 3.41; C 1.21 5.26 3.62; C 0.28 4.20 3.57; Ti 4.81 1.69 1.54; C 4.03 3.41 2.95; C 5.04 2.73 3.69; C 4.58 1.41 3.94; C 3.30 1.27 3.36; C 2.96 2.50 2.75; Ti 7.06 -0.05 1.51; C 8.73 0.26 3.21; C 8.83 -1.06 2.69; C 7.65 -1.76 3.05; C 6.83 -0.87 3.79; C 7.49 0.37 3.88"}}, {"copies": 8, "per_nm²": 4.3, "each_further_copy_eV": {"rev-vdW-DF2": 5.72, "r²SCAN+rVV10": 6.34, "optB88-vdW": 5.61, "RPBE": 7.61, "range": "2.00 eV, 32% of their mean size (0.73 eV without RPBE)", "signs": "agree"}, "mean_of_all_copies_eV": {"rev-vdW-DF2": 4.34, "r²SCAN+rVV10": 4.81, "optB88-vdW": 4.28, "RPBE": 5.9}, "in_rev-vdW-DF2": {"copies_by_their_bonds": {"Ti to 5 Al": 4, "Ti to 4 Al and 1 Ti": 3, "no bond to the slab": 1}, "bonds_to_the_slab_Å": {"Ti–Al": "2.56 to 3.06", "Ti–Ti": "2.65 to 2.81"}, "to_the_nearest_other_copy_Å": "2.27 to 3.21", "contacts_of_bonding_length_between_copies": {"Ti–Ti": 3, "C–Ti": 5}, "mean_bader_charge_e": 0.34, "work_function_eV": 3.5, "moment_of_the_cell_μB": 1.98, "largest_move_of_a_slab_atom_Å": 0.29, "structure_Å": "Ti -2.80 4.95 3.25; C -1.69 6.84 4.06; C -1.35 5.77 4.92; C -0.63 4.79 4.18; C -0.51 5.27 2.84; C -1.18 6.53 2.77; Ti -0.78 11.82 1.50; C 1.04 11.38 2.96; C 0.56 10.14 2.47; C -0.75 9.94 2.99; C -1.07 11.06 3.80; C 0.03 11.94 3.78; Ti 4.80 1.81 1.40; C 5.95 2.30 3.41; C 5.06 1.22 3.66; C 3.73 1.70 3.52; C 3.80 3.07 3.18; C 5.17 3.45 3.10; Ti 9.56 3.47 1.17; C 9.91 4.34 5.24; C 10.45 3.18 4.62; C 9.83 3.04 3.35; C 8.89 4.15 3.19; C 8.98 4.95 4.37; Ti 5.87 11.64 1.52; C 4.35 11.39 3.37; C 4.25 12.70 2.83; C 5.47 13.37 3.08; C 6.35 12.47 3.74; C 5.65 11.25 3.92; Ti 8.17 9.95 1.47; C 9.76 9.69 3.21; C 9.75 8.48 2.47; C 8.47 7.87 2.66; C 7.70 8.72 3.50; C 8.50 9.85 3.83; Ti 3.33 8.30 1.28; C 2.30 7.07 3.03; C 2.84 8.22 3.64; C 4.25 8.18 3.49; C 4.60 7.02 2.78; C 3.39 6.32 2.49; Ti 13.90 0.04 1.47; C 14.23 1.65 3.25; C 14.31 0.36 3.83; C 13.06 -0.28 3.65; C 12.20 0.61 2.96; C 12.92 1.81 2.72"}}, {"copies": 9, "per_nm²": 4.8, "each_further_copy_eV": {"rev-vdW-DF2": 10.52, "r²SCAN+rVV10": 11.67, "optB88-vdW": 10.66, "RPBE": 13.14, "range": "2.62 eV, 23% of their mean size (1.15 eV without RPBE)", "signs": "agree"}, "mean_of_all_copies_eV": {"rev-vdW-DF2": 5.02, "r²SCAN+rVV10": 5.57, "optB88-vdW": 4.99, "RPBE": 6.71}, "in_rev-vdW-DF2": {"copies_by_their_bonds": {"Ti to 5 Al": 2, "Ti to 2 Al": 2, "Ti to 3 Al and 1 Ti": 1, "Ti to 4 Al and 1 Ti": 1, "Ti to 1 Al": 1, "Ti to 4 Al": 1, "C to 1 Al; Ti to 5 Al": 1}, "bonds_to_the_slab_Å": {"C–Al": "2.09", "Ti–Al": "2.57 to 3.29", "Ti–Ti": "2.77 to 3.13"}, "to_the_nearest_other_copy_Å": "2.30 to 2.89", "contacts_of_bonding_length_between_copies": {"C–Ti": 10, "H–Ti": 6, "Ti–Ti": 5}, "mean_bader_charge_e": 0.19, "work_function_eV": 3.25, "moment_of_the_cell_μB": 2.23, "largest_move_of_a_slab_atom_Å": 0.58, "structure_Å": "Ti 0.58 5.41 1.46; C -1.25 4.74 2.70; C -0.64 5.71 3.52; C 0.67 5.29 3.81; C 0.90 4.02 3.15; C -0.34 3.66 2.55; Ti 2.92 3.80 1.89; C 4.81 5.19 2.48; C 5.06 3.78 2.53; C 4.25 3.20 3.57; C 3.57 4.31 4.18; C 3.86 5.48 3.49; Ti 6.87 -0.56 1.35; C 5.20 -1.12 2.71; C 6.49 -1.41 3.35; C 7.14 -0.16 3.66; C 6.34 0.87 3.17; C 5.11 0.34 2.66; Ti 9.07 10.20 2.10; C 9.39 8.09 2.92; C 9.03 8.84 4.07; C 10.07 9.77 4.32; C 11.05 9.64 3.31; C 10.65 8.57 2.46; Ti 3.13 1.08 3.57; C 4.07 0.87 5.79; C 3.85 -0.46 5.35; C 2.47 -0.64 5.15; C 1.82 0.58 5.48; C 2.81 1.52 5.87; Ti 4.19 10.09 2.41; C 5.42 8.71 4.01; C 5.39 10.02 4.56; C 6.12 10.88 3.69; C 6.63 10.09 2.62; C 6.15 8.75 2.81; Ti 13.50 -0.30 1.60; C 11.89 1.00 2.74; C 12.97 0.87 3.64; C 13.17 -0.50 3.92; C 12.18 -1.25 3.20; C 11.36 -0.30 2.48; Ti 9.13 3.68 1.51; C 8.30 5.00 3.42; C 9.72 4.99 3.48; C 10.13 3.65 3.72; C 8.98 2.83 3.81; C 7.85 3.68 3.64; Ti 1.52 10.11 1.51; C 0.86 9.37 3.62; C 2.29 9.21 3.55; C 2.58 8.36 2.41; C 1.28 7.72 1.98; C 0.26 8.49 2.70"}}], "denser_layers": "The search stopped once further copies bound over 3.5 eV more weakly than a lone one on PET-MAD. Beyond 8 in the cell further copies bind over 3.5 eV more weakly than a lone one in rev-vdW-DF2, so those rows are forced packings. A real layer may saturate well before that.", "lower_structures": ["In rev-vdW-DF2, with 9 in the cell, a start in which a copy rose out of contact with the slab ended 2.64 eV a cell lower, so that layer is at best metastable."], "whether_the_methods_agree_on_further_copies": {"margin_eV": 0.05, "on_each_member's_sign": {"agree": 9, "disagree": 0}, "on_each_pair's_order": {"agree": 29, "disagree": 1, "too_close_to_tell": 6}}, "doubts": ["Some of these results are doubtful; see the notes after them."], "notes_on_the_results": {"doubts": ["The layer of 2 has a moment in r²SCAN+rVV10 that differs from rev-vdW-DF2's by over 2 μB, so that energy may include the slab's own magnetism.", "The layer of 3 had the program's warning on its electronic state: changed order.", "The layer of 4 has a moment in r²SCAN+rVV10 that differs from rev-vdW-DF2's by over 2 μB, so that energy may include the slab's own magnetism.", "The layer of 5 has a moment in r²SCAN+rVV10 that differs from rev-vdW-DF2's by over 2 μB, so that energy may include the slab's own magnetism.", "The layer of 6 has a moment in r²SCAN+rVV10 that differs from rev-vdW-DF2's by over 2 μB, so that energy may include the slab's own magnetism.", "The layer of 7 has a moment in r²SCAN+rVV10 that differs from rev-vdW-DF2's by over 2 μB, so that energy may include the slab's own magnetism.", "The layer of 7 had the program's warning on its electronic state: changed order, unconfirmed state.", "The layer of 8 had the program's warning on its electronic state: changed order."]}, "run_times": ["a search for a fragment's layers with the learned potential PET-MAD (222 atoms): 9,262 s on 16 vCPUs (AMD EPYC).", "anneals by molecular dynamics, and relaxations with a learned potential, and not DFT, 9 runs (123 to 211 atoms): 123 to 148 s each on one shared H100.", "relaxations with a learned potential, and not DFT, 9 runs (123 to 211 atoms): 2 to 7 s each on one shared H100.", "rev-vdW-DF2 relaxation of a slab in our DFT code, 39 runs (112 to 211 atoms): 39 to 3,339 s each on 16 vCPUs (AMD EPYC, Intel Xeon).", "rev-vdW-DF2 single point on a slab in our DFT code, with a search for lower electronic states, 11 runs (112 to 211 atoms): 21 to 1,635 s each on 16 vCPUs (AMD EPYC, Intel Xeon).", "r²SCAN+rVV10 single point on a slab in our DFT code, with a search for lower electronic states, 10 runs (112 to 211 atoms): 121 to 4,728 s each on 16 vCPUs (AMD EPYC, Intel Xeon).", "optB88-vdW single point on a slab in our DFT code, with a search for lower electronic states, 10 runs (112 to 211 atoms): 41 to 372 s each on 16 vCPUs (AMD EPYC).", "RPBE single point on a slab in our DFT code, with a search for lower electronic states, 10 runs (112 to 211 atoms): 27 to 366 s each on 16 vCPUs (AMD EPYC, Intel Xeon)."]}